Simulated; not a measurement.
{"material": "amorphous In₂O₃", "defect": "Fe in place of In", "method": "These results are calculated by density functional theory, in the hybrid HSE06 unless a key names another functional. The film is modelled by 6 periodic cells, with no surface, which were chosen from 8 for a low energy and a wide gap. First the learned potential PET-MAD-S 1.6 quenched them from the melt at about 60 K/ps, with springs to keep hot anions from pairing. r²SCAN then aged each by keeping whichever of over 100 local disturbances lowered it, and r²SCAN+rVV10 relaxed it to zero stress. Plain r²SCAN then relaxed its atoms once more. Each site is a random In atom of a cell. The film only relaxes about the defect, and isn't melted or annealed with it, so an impurity that was there during growth may be bonded otherwise. Our plane-wave PAW DFT code relaxed each charge at fixed volume and spin, first in r²SCAN (500 eV) from distorted starts and from the neighbouring charges' structures, and then in HSE06 (450 eV) from the best of those, at the k-point (¼, ¼, ¼), with Γ too for the band edges. Spin–orbit coupling and zero-point motion are left out. Charged cells have Kumagai and Oba's correction, and vertical levels that of Gake et al., both in our own code, with the film's dielectric constants from perturbation theory in r²SCAN, at Γ in one to three of its cells.", "known_error": "In our tests, mostly on vacancies, H and main-group guests in oxides and nitrides, a site's thermodynamic level in HSE06 moved by 0.05 eV in VASP at the same structures (root mean square), by 0.2 in a cell four times as large, and by 0.2 with 60% more starts, which moved a mean of six sites by 0.1. Most hardly moved, and a few by 1 eV or more. Those starts moved HSE06's vertical levels by 0.4 eV, and formation energies in both HSE06 and r²SCAN by 0.2, apart from two sites in Si₃N₄. Where we compared them, HSE06's gaps of such cells lay from about 1.5 eV under measured ones (SiO₂ and AlN) to about 1 over (Nb₂O₅), so whether a level near an edge is in a real film's gap isn't settled.", "check_against_measurements": "In HSE06, eleven vertical levels in amorphous oxides were 0.9 eV from measured absorption, photoemission and detrapping energies (root mean square), which misses our bar of 0.6, though an absorption also has the attraction that these leave out. The error in a change was 1.2 eV, against 2.1 for predicting none. HSE06's thermodynamic levels in two silicate glasses failed against redox potentials in melts: under 80% of pairs were in order, and changes were worse than predicting none. A melt compensates each charge and these cells don't, and the errors follow the defect's charge, by about 1 eV for each unit.", "definitions": "A level is the Fermi level at which two relaxed charges are equal in energy, whatever barrier lies between them. A vertical level keeps the atoms of its first charge, and has no attraction between electron and hole. Each method's edges are its own highest filled and lowest empty levels of the same cell with nothing added. They can be tail states, and they and the film's own traps can lie on the miscoordinated atoms that a fast quench leaves. U is the level at which a charge gains an electron less that at which it loses one. It is given only at sites where every carrier is on or beside the defect, and the spin on the Fe changes in both steps with no bond between anions made or broken, so its mean needn't be the difference of the mean levels. A carrier counts as spread if under about half of it lies in a sphere of 15 atoms' volume. So small a cell can't hold a shallow, hydrogen-like state. A state with no unpaired electron is spin-restricted. Each method has its own state of each charge, which is the lowest that it found, except that one with a spread carrier has to be 0.7 eV lower to count, and one with a carrier trapped elsewhere 0.5 eV. Charges that weren't tried can be lower, as the film itself can trap further carriers. A bond is any contact within 0.45 Å of the covalent radii's sum that no third atom bridges at over 80°. Formation energies have the Fermi level at the method's own valence edge, and exchange atoms with bcc Fe and tetragonal In. They leave out what the glass itself gained, where undoing the defect shows a gain. If the Fe held all the change, its formal valence would be the charge plus 3. An atom's spin or share is that in its Voronoi cell.", "charges_tried": ["+1", "0", "−1", "−2"], "site": "4 of 6", "place_angstrom": [6.05, 3.69, 5.42], "bonds_of_the_In_that_was_there_in_r2scan": "O at 2.09, O at 2.11, O at 2.12, O at 2.15, O at 2.22 Å", "the_host_cells_atoms_by_number_of_bonds_in_r2scan": {"In": {"5": 16, "6": 25, "7": 1}, "O": {"3": 15, "4": 48}}, "structure_before_relaxing_made_from_the_r2scan_host": {"lattice_angstrom": [[11.065, -0.025, -0.082], [-0.024, 11.405, -0.085], [-0.082, -0.088, 11.053]], "positions_angstrom": {"In1": [8.84, 1.53, 5.08], "In2": [5.05, 3.74, 8.71], "In3": [10.46, 8.5, 9.75], "In4": [7.04, 4.01, 0.15], "In5": [0.55, 2.25, 2.66], "In6": [8.77, 4.31, 2.78], "In7": [9.03, 1.55, -0.04], "In8": [5.13, 9.48, 7.34], "In9": [0.95, 8.67, 1.76], "In10": [2.78, 7.56, 5.02], "In11": [10.3, 5.1, -0.12], "In12": [3.5, 0.3, 2.47], "In13": [4.04, 6.33, 2.35], "In14": [6.45, 11.08, 4.79], "In15": [0.79, 10.84, 4.86], "In16": [10.57, 0.5, 8.07], "In17": [8.68, 9.42, 6.64], "In18": [0.68, 5.56, 2.95], "In19": [9.14, 5.66, 5.47], "In20": [1.12, 0.3, 11.08], "In21": [3.44, 1.23, 5.98], "In22": [7.94, 6.73, 8.48], "In23": [7.13, 9.77, 10.16], "In24": [9.36, 10.49, 2.14], "In25": [3.61, 3.4, 1.03], "In26": [8.83, 3.24, 8.22], "In27": [1.51, 9.59, 7.67], "In28": [0.26, 3.2, 5.63], "In29": [6.09, 9.17, 1.9], "In30": [4.16, 6.69, 7.74], "In31": [2.34, 1.89, 8.66], "In32": [6.37, 7.32, 4.93], "In33": [6.74, 1.19, 2.37], "In34": [3.03, 4.42, 5.59], "In35": [4.85, 0.81, 10.42], "In36": [8.91, 7.4, 1.44], "In37": [6.61, 1.07, 7.85], "In38": [2.28, 6.29, -0.33], "In39": [5.52, 6.6, 10.56], "In40": [0.46, 5.95, 7.73], "In41": [3.27, 9.35, 10.58], "O42": [2.46, 5.11, 1.43], "O43": [6.79, 9.26, 5.71], "O44": [5.92, 10.83, 8.83], "O45": [1.77, 0.32, 7.19], "O46": [2.2, 1.81, 1.49], "O47": [1.46, 8.16, 10.7], "O48": [3.85, 5.66, 9.51], "O49": [8.24, 0.14, 3.56], "O50": [5.25, 4.88, 1.05], "O51": [11.07, 9.81, 3.15], "O52": [3.38, 8.84, 8.47], "O53": [11.06, 6.64, 1.18], "O54": [1.44, 3.82, 3.94], "O55": [8.21, 5.45, 1.16], "O56": [10.47, 10.43, 6.42], "O57": [7.01, 3.02, 7.22], "O58": [8.24, 7.32, 6.39], "O59": [6.63, 5.13, 9.47], "O60": [3.58, 2.87, 10.08], "O61": [9.71, 6.15, 3.46], "O62": [7.8, 11.31, 0.62], "O63": [2.48, 11.9, 4.15], "O64": [3.86, 5.81, 4.33], "O65": [0.76, 5.15, 9.63], "O66": [1.99, 7.34, 3.07], "O67": [10.56, 0.79, 1.21], "O68": [7.02, 8.07, 0.27], "O69": [0.31, 10.41, 9.38], "O70": [11.19, 5.28, 5.73], "O71": [10.65, 3.9, 1.74], "O72": [10.04, 2.18, 6.87], "O73": [2.97, 0.06, 9.98], "O74": [0.15, 7.96, 7.95], "O75": [4.93, 11.21, 6.18], "O76": [8.68, 1.02, 8.98], "O77": [7.92, 2.69, 1.58], "O78": [5.33, 7.76, 3.17], "O79": [5.12, 10.16, 11.28], "O80": [4.01, 7.57, 0.57], "O81": [4.88, 1.68, 1.44], "O82": [0.49, 1.75, 9.63], "O83": [9.27, 5.19, 7.66], "O84": [5.41, 10.93, 2.96], "O85": [4.22, 2.85, 4.88], "O86": [8.98, 3.46, 10.27], "O87": [7.91, 0.17, 6.43], "O88": [4.85, 4.81, 6.9], "O89": [4.44, 1.85, 7.85], "O90": [9.27, 6.75, 10.09], "O91": [8.03, 8.84, 2.69], "O92": [10.06, 9.13, 0.68], "O93": [2.37, 6.24, 6.73], "O94": [9.25, 3.55, 4.64], "O95": [10.9, 1.33, 4.36], "O96": [4.63, 7.86, 6.05], "O97": [5.95, 7.7, 8.6], "O98": [6.3, 2.27, 9.95], "O99": [6.77, 1.96, 4.41], "O100": [7.1, 5.35, 4.65], "O101": [8.53, 9.07, 8.74], "O102": [2.01, 3.03, 6.82], "O103": [2.29, 10.34, 1.26], "O104": [1.96, 9.29, 5.66], "Fe105": [6.05, 3.69, 5.42]}}, "gap_in_hse06_ev": 2.11, "gap_in_r2scan_ev": 1.12, "levels": [{"charges": "+1/0", "above_valence_edge_in_hse06_ev": 0.94, "below_conduction_edge_in_hse06_ev": 1.17, "above_valence_edge_in_r2scan_ev": 0.82}, {"charges": "0/−1", "above_valence_edge_in_hse06_ev": 3.2, "below_conduction_edge_in_hse06_ev": -1.09, "notes_on_hse06": ["Here it lies above the conduction edge, so charge −1 is at best metastable."]}, {"charges": "−1/−2", "above_valence_edge_in_hse06_ev": null, "below_conduction_edge_in_hse06_ev": null, "notes_on_hse06": ["Here there is no value, as a carrier is spread over the cell at charge −2."]}], "vertical_levels": [{"from_charge": "+1", "to_charge": "0", "above_valence_edge_in_hse06_ev": 2.07, "below_conduction_edge_in_hse06_ev": 0.05}, {"from_charge": "0", "to_charge": "+1", "above_valence_edge_in_hse06_ev": -0.12, "below_conduction_edge_in_hse06_ev": 2.24, "notes_on_hse06": ["Here it lies within the valence band."]}, {"from_charge": "−1", "to_charge": "0", "above_valence_edge_in_hse06_ev": 2.24, "below_conduction_edge_in_hse06_ev": -0.13, "notes_on_hse06": ["Here it lies within the conduction band."]}], "u_by_charge_in_hse06_ev": {"0": 2.26}, "states_in_hse06": [{"charge": "+1", "unpaired_electrons": 4, "carriers": "on or beside the defect", "lowest_of_the_charges_tried_at_fermi_levels": "below 0.94 eV", "formation_energy_in_r2scan_ev": -0.14, "correction_included_in_hse06_ev": 0.07, "bonds_of_the_added_Fe": "O at 1.79, O at 1.82, O at 1.93, O at 1.98, O at 1.99 Å", "atoms_with_most_spin": [{"atom": "Fe105", "spin": 3.62}, {"atom": "O100", "spin": 0.13, "from_the_added_atom_angstrom": 1.9, "bonds": "Fe at 1.93, In at 2.10, In at 2.26 Å"}, {"atom": "O57", "spin": 0.12, "from_the_added_atom_angstrom": 2.0, "bonds": "Fe at 1.99, In at 2.10, In at 2.12 Å"}], "unpaired_electrons_tried_in_either_method": [0, 2, 4], "starts": {"HSE06": 1, "r²SCAN": 13}, "largest_force_ev_per_angstrom": 0.043, "relaxed_positions_of_atoms_that_moved_over_0.15_angstrom": {"In14": [6.57, 10.8, 4.72], "In17": [8.79, 9.29, 6.64], "In19": [9.16, 5.53, 5.55], "In32": [6.3, 7.18, 4.94], "In33": [6.62, 1.36, 2.48], "In37": [6.57, 0.98, 7.72], "O43": [6.87, 9.08, 5.73], "O49": [8.13, 0.32, 3.55], "O53": [10.94, 6.69, 1.25], "O58": [8.37, 7.23, 6.45], "O75": [5.09, 11.17, 6.15], "O85": [4.49, 2.86, 5.0], "O88": [4.97, 4.69, 6.81], "O99": [6.84, 2.45, 4.44], "O100": [7.01, 5.2, 4.92], "O102": [2.15, 2.92, 6.7]}}, {"charge": "0", "unpaired_electrons": 5, "carriers": "on or beside the defect", "lowest_of_the_charges_tried_at_fermi_levels": "above 0.94 eV", "formation_energy_in_r2scan_ev": 0.68, "bonds_of_the_added_Fe": "O at 1.91, O at 1.95, O at 1.96, O at 1.96, O at 2.18 Å", "atoms_with_most_spin": [{"atom": "Fe105", "spin": 4.26}, {"atom": "O85", "spin": 0.18, "from_the_added_atom_angstrom": 1.9, "bonds": "Fe at 1.91, In at 2.12, In at 2.14 Å"}, {"atom": "O99", "spin": 0.14, "from_the_added_atom_angstrom": 1.9, "bonds": "Fe at 1.95, In at 2.12, In at 2.35, In at 2.35 Å"}, {"atom": "O57", "spin": 0.12, "from_the_added_atom_angstrom": 2.0, "bonds": "Fe at 1.96, In at 2.10, In at 2.14 Å"}], "unpaired_electrons_tried_in_either_method": [1, 3, 5], "starts": {"HSE06": 1, "r²SCAN": 11}, "largest_force_ev_per_angstrom": 0.016, "relaxed_positions_of_atoms_that_moved_over_0.15_angstrom": {"In6": [8.59, 4.18, 2.85], "In10": [2.62, 7.47, 5.09], "In14": [6.66, 10.64, 4.66], "In18": [0.53, 5.55, 3.03], "In21": [3.6, 1.14, 5.95], "In32": [6.02, 7.15, 4.87], "In33": [6.65, 1.37, 2.46], "In34": [3.2, 4.35, 5.53], "In36": [8.86, 7.39, 1.6], "In37": [6.58, 0.97, 7.66], "O43": [6.86, 8.94, 5.76], "O45": [1.95, 0.25, 7.15], "O49": [8.16, 0.32, 3.57], "O57": [7.2, 2.8, 6.85], "O58": [8.72, 7.35, 6.64], "O61": [9.53, 6.15, 3.47], "O74": [0.34, 7.93, 8.12], "O75": [5.18, 11.16, 6.1], "O77": [7.9, 2.63, 1.42], "O85": [4.54, 2.81, 4.99], "O87": [7.96, 0.05, 6.28], "O91": [7.94, 9.0, 2.73], "O94": [9.46, 3.62, 4.67], "O96": [4.48, 7.91, 6.07], "O99": [7.08, 2.78, 3.98], "O100": [7.04, 5.4, 4.99], "O101": [8.62, 9.19, 8.8], "O102": [2.14, 2.96, 6.72]}}, {"charge": "−1", "unpaired_electrons": 4, "carriers": "on or beside the defect", "correction_included_in_hse06_ev": 0.12, "bonds_of_the_added_Fe": "O at 1.99, O at 2.03, O at 2.05, O at 2.13, O at 2.27 Å", "atoms_with_most_spin": [{"atom": "Fe105", "spin": 3.69}], "other_minima": [{"uncorrected_energy_over_this_in_hse06_ev": -0.29, "unpaired_electrons": 4, "carriers": "some away from the defect"}], "unpaired_electrons_tried_in_either_method": [0, 2, 4], "starts": {"HSE06": 2, "r²SCAN": 14}, "largest_force_ev_per_angstrom": 0.032, "relaxed_positions_of_atoms_that_moved_over_0.15_angstrom": {"In1": [8.72, 1.73, 5.14], "In6": [8.55, 4.17, 2.86], "In10": [2.58, 7.46, 5.1], "In14": [6.68, 10.61, 4.64], "In18": [0.5, 5.54, 3.03], "In21": [3.61, 1.11, 5.93], "In32": [5.98, 7.14, 4.87], "In33": [6.68, 1.34, 2.41], "In34": [3.23, 4.33, 5.55], "In36": [8.86, 7.38, 1.62], "In37": [6.58, 0.97, 7.63], "O43": [6.85, 8.92, 5.77], "O45": [1.96, 0.26, 7.15], "O49": [8.17, 0.3, 3.58], "O57": [7.28, 2.72, 6.8], "O58": [8.78, 7.38, 6.67], "O61": [9.54, 6.18, 3.43], "O74": [0.37, 7.93, 8.15], "O75": [5.19, 11.14, 6.08], "O77": [7.91, 2.61, 1.35], "O85": [4.45, 2.74, 4.92], "O87": [7.98, 0.01, 6.28], "O91": [7.92, 9.0, 2.73], "O94": [9.47, 3.66, 4.67], "O96": [4.45, 7.91, 6.08], "O99": [7.15, 2.77, 3.87], "O100": [7.09, 5.46, 4.91], "O101": [8.62, 9.2, 8.82]}}, {"charge": "−2", "unpaired_electrons": 5, "carriers": "some spread over the cell", "bonds_of_the_added_Fe": "O at 1.91, O at 1.95, O at 1.96, O at 1.96, O at 2.17 Å", "atoms_with_most_spin": [{"atom": "Fe105", "spin": 4.25}, {"atom": "O85", "spin": 0.18, "from_the_added_atom_angstrom": 1.9, "bonds": "Fe at 1.91, In at 2.12, In at 2.14 Å"}, {"atom": "O99", "spin": 0.14, "from_the_added_atom_angstrom": 1.9, "bonds": "Fe at 1.95, In at 2.12, In at 2.31, In at 2.39 Å"}, {"atom": "O57", "spin": 0.13, "from_the_added_atom_angstrom": 2.0, "bonds": "Fe at 1.96, In at 2.11, In at 2.15 Å"}], "other_minima": [{"uncorrected_energy_over_this_in_hse06_ev": 0.28, "unpaired_electrons": 5}], "unpaired_electrons_tried_in_either_method": [1, 3, 5], "starts": {"HSE06": 2, "r²SCAN": 14}, "largest_force_ev_per_angstrom": 0.014, "relaxed_positions_of_atoms_that_moved_over_0.15_angstrom": {"In1": [8.8, 1.67, 5.13], "In6": [8.58, 4.18, 2.84], "In10": [2.6, 7.46, 5.09], "In14": [6.67, 10.62, 4.64], "In18": [0.52, 5.55, 3.04], "In21": [3.61, 1.13, 5.94], "In32": [6.0, 7.16, 4.86], "In33": [6.64, 1.38, 2.45], "In34": [3.2, 4.34, 5.53], "In36": [8.85, 7.4, 1.62], "In37": [6.57, 0.97, 7.65], "O43": [6.85, 8.93, 5.78], "O45": [1.96, 0.25, 7.15], "O49": [8.16, 0.34, 3.57], "O57": [7.22, 2.79, 6.8], "O58": [8.74, 7.36, 6.64], "O61": [9.51, 6.16, 3.46], "O74": [0.34, 7.93, 8.11], "O75": [5.18, 11.16, 6.09], "O77": [7.9, 2.63, 1.4], "O85": [4.54, 2.8, 4.98], "O87": [7.96, 0.05, 6.28], "O91": [7.93, 9.02, 2.76], "O94": [9.45, 3.63, 4.67], "O96": [4.46, 7.91, 6.06], "O99": [7.07, 2.82, 3.95], "O100": [7.03, 5.4, 4.99], "O101": [8.62, 9.19, 8.81], "O102": [2.13, 2.98, 6.73]}}]}